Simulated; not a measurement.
{"formula": "Pd2Au3Bi4", "space_group": "C2/m", "property": "orbital make-up of the electronic states", "method": {"name": "r²SCAN, with Löwdin's projections of the states", "program": "our DFT code", "known_error": "In our tests on 61 crystals, our DFT code and VASP agreed within 0.05 eV on a centre and 1 point on a share nine times in ten, but another choice of orbitals often changes a share by 10 to 60% of itself, and typically moves a centre by 0.1 eV, or by 0.3 for an early metal's d and 0.7 for a metal's p."}, "notes": ["Our DFT code projects the states on free atoms' orbitals, made orthogonal by Löwdin's method, and our own script averages over energy, so counts and shares are approximate.", "A shell's centre is the mean energy of the middle 80% of its filled states, over all its element's atoms, and its marks are the means around their 10% and 90% points. Its count includes its share of the bonds, so a formally empty shell has one too.", "Energies are from the Fermi level, and states are counted down to −12 eV, or −17 for Bi 6s and Bi 6p. A shell may have gaps between its marks, so its centre is a mean and needn't be a level. Weight in a distant band can pull a mark far out, and the centre too.", "Densities of states are of both spins, and are converged to about 5%, except beside narrow peaks and in dips. Those at the Fermi level are averaged over about 0.1 eV, so beside a steep edge they take in its tail.", "The rest of the states lies in shells that aren't named, such as most elements' outer s, or in no orbital, as between the atoms. Most metals' empty p shells aren't projected on, so their neighbours' counts and shares take in part of that weight.", "These states are calculated without spin–orbit coupling, which would split Au 5d and Bi 6p."], "structure": {"cell": {"a": 15.526, "b": 4.286, "c": 6.703, "beta": 110.58}, "sites": [["Pd", "4i", 0.3902, 0, 0.0449], ["Au", "2a", 0, 0, 0], ["Au", "4i", 0.0926, 0, 0.6688], ["Bi", "4i", 0.227, 0, 0.1672], ["Bi", "4i", 0.421, 0, 0.6374]], "relaxed_in": "r²SCAN", "starting_structure": "a calculated one from the Alexandria database"}, "values": {"filled_shells": {"Pd 4d": {"electrons_per_atom": 9.4, "centre_eV": -3.12, "lower_mark_eV": -5.2, "upper_mark_eV": -1.7}, "Au 5d": {"electrons_per_atom": 9.7, "centre_eV": -4.34, "lower_mark_eV": -5.6, "upper_mark_eV": -2.6}, "Bi 6s": {"electrons_per_atom": 1.9, "centre_eV": -10.95, "lower_mark_eV": -12.4, "upper_mark_eV": -4.4}, "Bi 6p": {"electrons_per_atom": 3.1, "centre_eV": -3.27, "lower_mark_eV": -6.4, "upper_mark_eV": -0.6}}, "states_at_the_fermi_level_per_eV_per_atom": 0.38, "mean_states_per_eV_per_atom_in_ranges_from_the_fermi_level": {"−1.5 to 0 eV": 0.48, "−0.3 to 0 eV": 0.39, "0 to 0.3 eV": 0.37, "0 to 1.5 eV": 0.38}, "shares_at_the_fermi_level_percent": {"Bi 6p": 60, "Pd 4d": 14, "Au 5d": 8, "Bi 6s": 4, "the rest": 15}, "states_at_the_fermi_level_per_eV_per_atom_of_its_element": {"Pd 4d": 0.23, "Au 5d": 0.095, "Bi 6s": 0.032, "Bi 6p": 0.52}}, "ground_state": {"method": "r²SCAN", "program": "our DFT code", "energy_above_hull_meV_per_atom": 90, "magnetic_order": "none"}, "notes_on_the_results": {"notes": ["Within 1.5 eV of the Fermi level the density of states, per eV and atom and averaged over about 0.1 eV, is highest (0.66) at the lower end of that range. Within 1.5 eV of the Fermi level it is lowest (0.31) at +1.10 eV."]}, "run_times": {"this_property": ["Our DFT code, r²SCAN single point with density of states (9 atoms, 486 k-points, 2,816-point k-mesh for the density of states): 95 s on 16 vCPUs (AMD EPYC)."]}}